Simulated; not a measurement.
{"formula": "Hf4Ru7Si6", "space_group": "Im-3m", "property": "optical response and colour of a metal", "method": {"name": "r²SCAN", "program": "dft", "known_error": "In our tests on 21 metals, its reflectance near 633 nm missed the measured one by 4 percentage points in the median, but by 19 to 28 in copper, TiN and AuAl₂, and in an earlier test by 38 in VN."}, "notes": ["The spectrum is that of independent particles, without local fields or spin–orbit coupling. The free electrons' damping isn't calculated, but taken as 0.1 eV. The transitions between bands are smeared by 0.1 eV, and their lifetimes, which would smooth peaks and dips, are left out.", "A reflectance is a flat surface's at normal incidence, and the colour is that of its mirror reflection in daylight. They and ε are means over polarisations. The film is free-standing and has that mean ε, and the sunlight is AM1.5G. The sphere is far smaller than the wavelength, and a value for a range is a mean over photon energy. The dip is the lowest clear local minimum from 390 to 750 nm, and its place is only rough.", "The lowest plasmon is taken as the first energy at which ε₁ rises through zero with an ε₂ under 2, or under 5 if that zero is sharp. The strongest peak of energy loss can lie far higher. Over 8 eV ε₁ often grazes zero, so the plasmon can be many eV wide, and another zero could have counted. Its energy hasn't been tested against measurement."], "structure": {"cell": {"a": 7.991}, "sites": [["Hf", "8c", 0.25, 0.25, 0.25], ["Ru", "2a", 0, 0, 0], ["Ru", "12d", 0.25, 0, 0.5], ["Si", "12e", 0.3115, 0, 0]], "relaxed_in": "r²SCAN", "starting_structure": "a calculated one from the Alexandria database"}, "values": {"unscreened_plasma_energy_of_free_electrons_eV": 1.29, "lowest_plasmon_eV": 21.05, "interband_onset_eV": null, "reflectance_percent": {"450 nm": 54, "550 nm": 58, "633 nm": 49, "650 nm": 49}, "permittivity_at_633_nm": {"ε1": 24, "ε2": 17}, "dip_in_reflectance": {"wavelength_nm": 410, "reflectance_percent": 49}, "interband_ε2": {"0.5 eV": 43, "0.75 eV": 49, "1 eV": 21, "1.25 eV": 18, "1.5 eV": 16, "2 eV": 19, "3 eV": 19, "5 eV": 11}, "colour_CIELAB": {"L*": 80, "a*": -6, "b*": 1, "C*": 6}, "sunlight_absorbed_by_an_opaque_piece_percent": 48, "daylight_through_a_10_nm_film_percent": 13, "absorption_of_a_small_sphere_in_water_um2_per_um3": {"400 to 700 nm": 7.9, "700 to 1350 nm": 3.5}, "mean_interband_ε2_from_800_to_2500_nm": 29}, "ground_state": {"method": "r²SCAN", "program": "dft", "energy_above_hull_meV_per_atom": 65, "magnetic_order": "none"}, "notes_on_the_results": {"notes": ["The mean ε₁ first rises through zero at 0.13 eV, but with an ε₂ of 75 that is too damped to count as a plasmon. The lowest zero that is sharp, or has little loss, is the plasmon at 21.05 eV.", "Up to 8 eV, the mean ε₂ of the transitions between bands has local peaks of 58 at 0.6 eV and 35 at 2.3 eV. It is already over 1 at 0.3 eV, the lowest energy that is looked at, so no onset is given. A clear window, in which it stays under 1 just above the plasmon, is looked for only where the plasmon lies under 5 eV.", "Between 0.5 and 5 eV, a small sphere of it in water absorbs with its most prominent peak at 1.48 eV, where its cross-section for each volume is 4.0 μm² per μm³ and ε is 16 + 16i. By 5 eV that cross-section has risen further, to 47. The sphere's plasmon needs ε₁ near −3.5 and a small ε₂."]}, "run_times": {"this_property": ["r²SCAN single point with independent-particle optics (17 atoms, 7×7×7 k-mesh, 256 bands, k·p interpolation between the k-points): 1.8 min on 4 vCPUs (Intel Xeon)."]}}